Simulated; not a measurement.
{"formula": "MgNiPdO4", "space_group": "Imma", "property": "magnetic ground state among collinear orders", "method": {"name": "r²SCAN+U (U = 2.4 eV on Ni)", "program": "dft", "known_error": "On oxides and halides with a U in our tests, it told rightly whether a magnet has a net moment or is an antiferromagnet in 158 of 184, missed measured ordered moments by 0.3 μB on average, and gave an order to 10 of 11 that really have none. Its competing phases and elements may have used any of our builds. Put on one zero, their energies agreed within 0.13 meV per atom in nine of ten, but about one magnetic run in fifty ended in another state."}, "notes": ["The moments are spins alone, and a site's is that within a sphere whose radius is about 0.4 of its atom's shortest bond.", "A label such as O1 counts that element's sites, in the structure's order.", "In our tests on oxides of divalent Mn or Ni, the gap in r²SCAN with a U was mostly too narrow, by up to 1.8 eV."], "caution": "Some of these results are doubtful; see the notes after them.", "structure": {"cell": {"a": 5.896, "b": 6.024, "c": 8.585}, "sites": [["Mg", "4e", 0, 0.25, 0.6405], ["Ni", "4c", 0.25, 0.25, 0.25], ["Pd", "4a", 0, 0, 0], ["O", "8h", 0, 0.0179, 0.2331], ["O", "8i", 0.2276, 0.25, 0.0038]], "relaxed_in": "r²SCAN+U (U = 2.4 eV on Ni)", "starting_structure": "a calculated one from the Alexandria database"}, "values": {"magnetic_order": "antiferromagnetic", "kind_of_order_is_decided_in_this_method": true, "net_moment_μB_per_formula_unit": 0.0, "site_moments_μB": {"Ni": [1.69, -1.69], "O1": [0.09, -0.09], "O2": [0.04, -0.04]}, "list_of_orders": [{"order": "the ground state's order (spins opposed in none of the Ni–Ni pairs at 2.95 Å, all at 5.24 Å and 4/5 at 6.02 Å)", "energy_meV_per_magnetic_atom": -3.8}, {"order": "spins opposed in none of the Ni–Ni pairs at 2.95 Å, half at 5.24 Å and 3/5 at 6.02 Å", "energy_meV_per_magnetic_atom": -2.6}, {"order": "spins opposed in half of the Ni–Ni pairs at 2.95 Å, half at 5.24 Å and 3/5 at 6.02 Å", "energy_meV_per_magnetic_atom": -1.8}, {"order": "spins opposed in half of the Ni–Ni pairs at 2.95 Å, half at 5.24 Å and 2/5 at 6.02 Å", "energy_meV_per_magnetic_atom": -1.1}, {"order": "parallel spins", "energy_meV_per_magnetic_atom": 0}, {"order": "spins opposed in all of the Ni–Ni pairs at 2.95 Å, none at 5.24 Å and 4/5 at 6.02 Å", "energy_meV_per_magnetic_atom": 2.4}]}, "ground_state": {"method": "r²SCAN+U", "program": "dft", "energy_above_hull_meV_per_atom": 10}, "notes_on_the_results": {"notes": ["By their coarse meshes of k-points, the list's energies can be several meV off.", "Spins are parallel out to 2.95 Å, and opposed in all of the Ni–Ni pairs at 5.24 Å and in none at 5.90 Å. The spins form alternating (001) layers, 4.3 Å apart.", "This is the lowest state found from nine collinear starts. The list's distances and energies, per Ni, are from rougher runs with fewer k-points, on the structure relaxed from parallel spins. With the full k-points, and relaxed only where that promised a gain, this state lies 3.8 meV per Ni below parallel spins. Relaxing this order promised next to no gain, so its structure is the one to which the parallel start relaxed. The list leaves out further states, from +3.4 up.", "The electrons with a U may settle in several states, and this is the lowest that a search found in this cell."]}}